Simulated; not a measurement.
{"formula": "Ba5Ga4Te4S7", "space_group": "Imm2", "property": "refractive index and optical absorption", "method": {"name": "r²SCAN+rVV10 by independent particles, moved to HSE06's gap, without excitons, local fields, phonons or spin–orbit coupling", "program": "dft", "known_error": "In our tests on 54 crystals with direct gaps over 1.2 eV, it missed the refractive index measured below the gap by 3% on average, while Abbe numbers were about a quarter too high, and absorption near the edge was often only half the measured."}, "notes": ["If p, d or f levels of Te form a band edge, spin–orbit coupling mixes them, which can brighten a weak or forbidden transition, though not one that parity forbids, and can shrink the spread between polarisations.", "The onsets share the error of HSE06's gap. In our tests on 150 semiconductors to which it gave 1 to 4 eV, HSE06 missed the measured gap by 0.3 eV on average, and was up to about 1 eV too narrow in ionic ones.", "The remaining notes are on the crystal's structure and ground state.", "The gap in r²SCAN+rVV10 is typically 20 to 30% too narrow, by our tests."], "caution": "Some of these results are doubtful; see the notes after them.", "values": {"refractive_index_at_long_wavelengths": 2.44, "electronic_permittivity": 5.96, "refractive_index_at_589_nm": 2.66, "refractive_index_at_589_nm_by_polarisation": {"along a": 2.87, "along b": 2.62, "along c": 2.49}, "birefringence_at_long_wavelengths": 0.203, "birefringence_at_589_nm": 0.378, "abbe_number": null, "onset_of_direct_absorption_at_1_per_μm_eV": 2.28, "onset_above_band_gap_eV": 0.36, "onset_of_direct_absorption_at_10_per_μm_eV": 3.26, "direct_absorption_at_589_nm_per_μm": 0.21, "efficiency_of_an_ideal_solar_cell_0.5_μm_thick_by_direct_absorption_percent": 15.4}, "structure": {"cell": {"a": 4.27, "b": 39.078, "c": 7.059}, "sites": [["Ba", "2a", 0, 0, 0], ["Ba", "4d", 0, 0.1123, 0.1561], ["Ba", "4d", 0, 0.1909, 0.6499], ["Ga", "4d", 0, 0.3083, 0.6451], ["Ga", "4d", 0, 0.4483, 0.012], ["Te", "4d", 0, 0.0841, 0.6527], ["Te", "4d", 0, 0.2329, 0.1396], ["S", "2b", 0, 0.5, 0.1639], ["S", "4d", 0, 0.3432, 0.8953], ["S", "4d", 0, 0.3448, 0.4012], ["S", "4d", 0, 0.4485, 0.6913]], "relaxed_in": "r²SCAN+rVV10", "starting_structure": "a guess, made by putting other elements into another crystal's structure, and relaxing or resizing it with learned potentials"}, "ground_state": {"method": "r²SCAN+rVV10", "program": "dft", "energy_above_hull_meV_per_atom": 0, "magnetic_order": "none"}, "notes_on_the_results": {"notes": ["Every transition is moved up by 0.48 eV, which makes the least direct gap 1.92 eV, as in HSE06. That is also its band gap.", "The transition across r²SCAN+rVV10's least direct gap, at Γ, is weak: its Kane energy 2|p|²/m is 0.32 eV, as a mean over polarisations (0.00 along a, 0.00 along b and 0.96 along c). The first transition at that point whose mean Kane energy is 1 eV or more lies 0.35 eV higher.", "Direct absorption that is under 1 per μm, but can still matter in a thick piece, begins at the least direct gap of 1.92 eV.", "Some polarisation reaches 1 per μm at 2.26 eV, and at 2.77 eV all of them do, a spread of 0.50 eV. By axis, it is first reached at 2.26 eV along a, 2.30 eV along b and 2.77 eV along c.", "Up to 9 eV, the mean ε₂, smoothed by 0.1 eV, has a peak of 9.3 at 6.3 eV.", "Light of 589 nm lies above the direct gap, so the index there is the real part of a complex one, which we haven't tested and which can change fast with the wavelength. The mean index rises by 0.1518 from 656 to 486 nm, for an Abbe number of 11.0, which doesn't count, since the crystal absorbs at or near those wavelengths.", "Sunlight (AM1.5G) offers 16.5 mA/cm² above the band gap of 1.92 eV, of which a film 500 nm thick on a mirror, with no reflection at its front, absorbs 10.4. With only the radiative loss of a perfect absorber with that gap, a film's efficiency would be 15.4%.", "Spin–orbit coupling, which is left out, narrows the least direct gap by 0.08 eV, and may move the onsets by as much."]}, "run_times": {"this_property": ["HSE06 single point with band energies (20 atoms, 48 k-points, bands at 4 k-points): 83 s on 32 vCPUs (AMD EPYC).", "r²SCAN+rVV10 single point with independent-particle optics (20 atoms, 48 k-points, 129 empty bands, k·p interpolation between the k-points): 34 min on 4 vCPUs (AMD EPYC).", "r²SCAN+rVV10 single point with independent-particle optics (20 atoms, 48 k-points, 1 k-point for the optics, 57 empty bands): 44 s on 16 vCPUs (AMD EPYC).", "Together these used 3.2 vCPU-hours."]}}